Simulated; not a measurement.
{"formula": "CoPt2Al4", "space_group": "R-3m", "property": "magnetic moments under pressure", "method": {"name": "r²SCAN, from cells of slightly less and more volume with the shape and atoms relaxed, at 0 K", "program": "dft", "known_error": "In our tests of r²SCAN on three strongly magnetic metals, the net moment's fall with pressure was within 12% of the measured one in two of them, but three times too small in YFe₂, and in 29 crystals whose d ln m/d ln V was 1 or more, another meta-GGA found no magnetic order in half, and typically differed by a factor of two in the rest."}, "notes": ["The values leave out spin–orbit coupling.", "The remaining notes are on the crystal's structure and ground state.", "r²SCAN puts the magnetic metals Cr, Fe and Co too low in energy beside many of their compounds, so one that has been made can seem unstable, most of all where that element is among its competing phases.", "A non-collinear magnetic order, of which none was calculated, may be lower."], "caution": "The crystal's structure or ground state is in some doubt; see the notes after the results.", "structure": {"cell": {"a": 4.179, "c": 20.332}, "sites": [["Co", "3a", 0, 0, 0], ["Pt", "6c", 0, 0, 0.2519], ["Al", "6c", 0, 0, 0.1273], ["Al", "6c", 0, 0, 0.3778]], "relaxed_in": "r²SCAN", "starting_structure": "a calculated one from the Alexandria database"}, "values": {"log_moment_slope_with_log_volume": 7.17, "hydrostatic_bulk_modulus_GPa": 157}, "ground_state": {"method": "r²SCAN", "program": "dft", "energy_above_hull_meV_per_atom": 1, "magnetic_order": "antiferromagnetic"}, "notes_on_the_results": {"notes": ["With 2% less and more volume (steps of 0.02 in ln V), and the shape and atoms relaxed, in the same magnetic order, the pressure changes by +3.29 and −2.99 GPa, which is a bulk modulus of 157 GPa. Each 1% of volume changes a by 0.33% and c by 0.34%.", "The integral of the spin density's size, which is 0.18 μB per atom, changes by −15.25% when squeezed and by +13.41% when stretched, so d ln m/d ln V is 7.17.", "The remaining notes are on the crystal's structure and ground state.", "Only some starts reach its moments, and DFT often gives such a metal moments that the real one lacks, so this one's may not be real."]}, "run_times": {"this_property": ["r²SCAN relaxation in a fixed cell, 7 runs (14 atoms, 432 k-points, spin-polarised): from 17 s (1 step) to 49 s (4 steps) on 16 vCPUs (AMD EPYC), summing to 4.3 min."]}}